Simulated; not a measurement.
{"formula": "La2Co5Ni5", "space_group": "Pmmm", "property": "electric field gradients and quadrupole couplings", "method": {"name": "r²SCAN", "program": "our DFT code", "known_error": "These runs use our DFT code's usual PAW data, as the ground state did."}, "notes": ["The gradients are for atoms at rest. Vzz is the tensor's principal value of largest size. A coupling is the size of eQVzz/h, for the isotope's tabulated quadrupole moment Q (Stone, IAEA, INDC(NDS)-0833, 2021). A site's number counts its element's sites in the structure's order.", "The gradients are those of the magnetic state, whose order, uneven filling of the orbitals or slight distortion can give a site a gradient or an asymmetry that the structure's symmetry forbids. Where it makes a site's atoms differ, the largest is given. An NQR line leaves out the hyperfine field of that order, which would split it.", "The remaining notes are on the crystal's structure and ground state.", "r²SCAN puts the magnetic metals Cr, Fe and Co too low in energy beside many of their compounds, so one that has been made can seem unstable, most of all where that element is among its competing phases.", "r²SCAN can give a metal moments that are too large, or that the real one lacks, and can choose the wrong order."], "caution": "Some of these results are doubtful; see the notes after them.", "values": {"sites": {"La1": {"Vzz_1e21_V_per_m2": 4.2, "asymmetry": 0.03, "isotope": "139La", "quadrupole_coupling_size_MHz": 20.9, "highest_NQR_line_MHz": 4.48}, "La2": {"Vzz_1e21_V_per_m2": 8.02, "asymmetry": 0.74, "isotope": "139La", "quadrupole_coupling_size_MHz": 40.0, "highest_NQR_line_MHz": 8.06}, "Co1": {"Vzz_1e21_V_per_m2": -4.25, "asymmetry": 0.37, "Vzz_axis": "along c", "isotope": "59Co", "quadrupole_coupling_size_MHz": 43.1, "highest_NQR_line_MHz": 9.11}, "Co2": {"Vzz_1e21_V_per_m2": 5.8, "asymmetry": 0.96, "Vzz_axis": "along c", "isotope": "59Co", "quadrupole_coupling_size_MHz": 58.9, "highest_NQR_line_MHz": 11.4}, "Co3": {"Vzz_1e21_V_per_m2": -4.69, "asymmetry": 0.31, "Vzz_axis": "along a", "isotope": "59Co", "quadrupole_coupling_size_MHz": 47.7, "highest_NQR_line_MHz": 10.1}, "Ni1": {"Vzz_1e21_V_per_m2": -3.63, "asymmetry": 0.64, "isotope": "61Ni", "quadrupole_coupling_size_MHz": 14.2, "highest_NQR_line_MHz": 7.58}, "Ni2": {"Vzz_1e21_V_per_m2": 2.84, "asymmetry": 0.73, "isotope": "61Ni", "quadrupole_coupling_size_MHz": 11.1, "highest_NQR_line_MHz": 6.04}}}, "structure": {"cell": {"a": 3.901, "b": 5.076, "c": 8.72}, "sites": [["La", "1a", 0, 0, 0], ["La", "1g", 0, 0.5, 0.5], ["Co", "1d", 0.5, 0, 0.5], ["Co", "2q", 0, 0, 0.3436], ["Co", "2r", 0, 0.5, 0.1682], ["Ni", "1f", 0.5, 0.5, 0], ["Ni", "4v", 0.5, 0.2474, 0.2465]], "relaxed_in": "r²SCAN", "starting_structure": "a calculated one from the Alexandria database"}, "ground_state": {"method": "r²SCAN", "program": "our DFT code", "energy_above_hull_meV_per_atom": 97, "magnetic_order": "ferromagnetic"}, "notes_on_the_results": {"notes": ["The gradient at Ni1 and Ni2 is less sure than the known error says. In our repeats of gradients over 0.3 × 10²¹ V/m² that passed our other checks, our DFT code's and VASP's sizes differed by over a quarter at 17 of 48 sites of Ni, against 4% of the sites of most other elements.", "At La1, La2, Ni1 and Ni2, a coarser mesh of k-points may change the gradient by up to a quarter, or by 0.04 × 10²¹ V/m² where it is small.", "Where the asymmetry is near 1, Vzz's sign and axis say little."]}, "run_times": {"this_property": ["Our DFT code, r²SCAN single point with electric field gradients (12 atoms, 1,080 k-points, spin-polarised): 74 s on 16 vCPUs (Intel Xeon).", "Our DFT code, r²SCAN single point with electric field gradients on a coarser k-mesh as a check (12 atoms, 504 k-points, spin-polarised): 2.9 min on 4 vCPUs (Intel Xeon).", "Together these used 31 vCPU-minutes."]}}